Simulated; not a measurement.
{"formula": "CsRbGeCl4", "space_group": "I4mm", "property": "effective masses", "method": {"name": "r²SCAN+rVV10 without spin–orbit coupling or phonons, as the bare bands' conductivity masses, averaged over each edge's carriers at 300 K", "program": "The DFT code and BoltzTraP2 26.3.1", "known_error": "In our tests against HSE06 with spin–orbit coupling, r²SCAN's mean masses were 8% off for the electrons of 12 semiconductors and 13% off for the holes of nine, which were mostly too light."}, "notes": ["A carrier's mass is the harmonic mean over directions.", "The distance to the next band is the least at one k-point, among the states within 0.1 eV of the edge.", "Values are capped at 50 mₑ. A heavier mass is only rough, and the interpolation's noise can make it far too light.", "Coordinates of k are in the reciprocal axes of the conventional cell.", "The remaining notes are on the crystal's structure and ground state.", "The gap of a halide in r²SCAN+rVV10 is typically 25 to 35% too narrow, by our tests."], "structure": {"cell": {"a": 5.189, "c": 16.702}, "sites": [["Cs", "2a", 0, 0, 0], ["Rb", "2a", 0, 0, 0.2825], ["Ge", "2a", 0, 0, 0.6456], ["Cl", "2a", 0, 0, 0.4762], ["Cl", "2a", 0, 0, 0.797], ["Cl", "4b", 0, 0.5, 0.1483]], "relaxed_in": "r²SCAN+rVV10", "starting_structure": "a calculated one from the Alexandria database"}, "values": {"electron_mass_mₑ": 0.34, "electron_masses_by_direction_mₑ": {"in the ab plane": 0.23, "along c": 9.5}, "electron_density_of_states_mass_mₑ": 1.0, "effective_density_of_conduction_states_at_300_K_per_cm3": 2.6e+19, "conduction_bottom_at": "zone-boundary point k = (0.5, 0.5, 0)", "distance_to_the_next_conduction_band_eV": 0.0, "hole_mass_mₑ": 0.22, "hole_masses_by_direction_mₑ": {"in the ab plane": 0.15, "along c": "over 50"}, "hole_density_of_states_mass_mₑ": 0.79, "effective_density_of_valence_states_at_300_K_per_cm3": 1.8e+19, "valence_top_at": "zone-boundary point k = (0.5, 0.5, 0)", "distance_to_the_next_valence_band_eV": 2.31}, "ground_state": {"method": "r²SCAN+rVV10", "program": "dft", "energy_above_hull_meV_per_atom": 32, "magnetic_order": "none"}, "notes_on_the_results": {"notes": ["Holes, whose edge lies at the zone-boundary point k = (0.5, 0.5, 0): 0.15 mₑ in the ab plane and 2500 along c, with a harmonic mean of 0.22. Their density-of-states mass, with all bands and valleys, is 0.79 mₑ. At the edge's own wavevector, the next band lies 2.41 eV lower. Among the states within 0.1 eV of the edge, that vertical distance falls to about 2.31 eV."]}, "run_times": {"this_property": ["r²SCAN+rVV10 single point with band energies, 3 runs (7 atoms, 36 k-points): from 8 s (bands at 2 k-points) to 14 s (bands at 97 k-points) on 4 vCPUs (Intel Xeon), summing to 33 s.", "r²SCAN+rVV10 single point with band energies, 4 runs (7 atoms, 36 k-points): from 9 s (bands at 210 k-points) to 16 s (bands at 320 k-points) on 16 vCPUs (Intel Xeon), summing to 49 s.", "BoltzTraP2, band interpolation and Boltzmann transport (7 atoms, 3 bands, 566 irreducible k-points): 9 s on 4 vCPUs (AMD EPYC).", "Together these used 16 vCPU-minutes."]}}